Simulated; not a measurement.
{"step": "SiCl3CH3* → CH3* + SiCl3*", "face": "ScSi(010)", "about": "Part of a network of reactions for the thermal atomic layer deposition of ScSi on itself. The slab was cut from the crystal at rev-vdW-DF2's lattice (a = 3.975, b = 9.870, c = 3.658 Å), and is 7.6 Å thick, with its lowest 50% of atoms held and Sc and Si outermost. In rev-vdW-DF2 it had the lowest surface energy of 26 endings of 9 low-index faces that aren't polar, each in its smallest cell, at chemical potentials midway between those of the film's equilibria with its two neighbouring solids. In rev-vdW-DF2's tests of this slab with Cl, CO and an adatom, a finer k-mesh than the energies' moved an energy of adsorption by up to 0.01 eV (0.6%), a wider cell (where the site was the same) by 0.007 eV (0.3%), and more held layers by 0.02 eV (1.1%), where the percentages are of those energies' mean size. Its low work function can bring the program's warning of density in the vacuum, but 7.5 Å more vacuum moved the energies of HN(CH₃)₂, CH₃ and Br by at most 0.001 eV (0.1% of their binding).", "method": "Plane-wave PAW DFT in our DFT code. rev-vdW-DF2 made the structures and vibrations, from starts that learned potentials proposed, and r²SCAN+rVV10, optB88-vdW and RPBE are single points on those structures. optB88-vdW is close kin to rev-vdW-DF2, so their agreement shows little, and RPBE has no dispersion, so it binds large fragments too weakly. A star marks what is adsorbed. Each fragment is alone in its cell on a clean face, where a film that grows is crowded and rough. Energies are electronic, with no zero-point energy unless they say so. The slab is Sc32Si32, with its lowest 32 atoms held, in a cell of 1.16 nm² by 27.5 Å, with a dipole correction. Its k-mesh is 2×2 shifted for structures and 3×3 for energies, which are extrapolated from a Gaussian smearing of 0.2 eV. Each energy had a search for lower electronic states. rev-vdW-DF2's also tested for a magnet, and the other methods have spin only where it found one. Reactants and products are each at their lowest found, and apart, from runs that aren't among those timed here. For a metal complex that any cycle doses, a whole silane, H2, O2, O3 and N2O, that is only among the forms in which it lands from the gas.", "search": "The learned potential PET-MAD began 36 scans and 80 guesses with the bonds half made, and refined the lowest. Another learned potential climbed from 32 copies of the lowest tops.", "known_errors": ["Against 9 binding energies of H, O and small molecules on Ru, Rh and Ir, derived from measurements, the mean absolute error was 0.33 eV (29% of the mean size) in rev-vdW-DF2, 0.49 (43%) in r²SCAN+rVV10, 0.33 (29%) in optB88-vdW and 0.29 (25%) in RPBE. In rev-vdW-DF2, all of them were too strong. RPBE's error is mostly that of NH₃ and two alkanes, which it binds too weakly or not at all. In rev-vdW-DF2, 7 differences between them of over 0.2 eV (0.61 on average) were 25% off, and 100% had the right sign. So rev-vdW-DF2 missed our pass mark (0.2 eV and 25%, with differences under 50% off and 85% right in sign). Trends between faces are barely tested. No measured case had a halogen, a precursor or a large ligand, or was on Mo or a compound.", "A random 162 steps were searched again on PET-MAD alone, about three times as hard and from another seed. In rev-vdW-DF2 its top was over 0.1 eV lower (about 14% of a typical barrier) in 24, and that much higher in 11. Only 10 of the lower ones were converged saddles that lead to the products, and those were at most 0.5 eV lower.", "As a test of the program alone, VASP made r²SCAN+rVV10 single points on the same structures for 1099 steps of smaller fragments without spin. Its barriers differed from our DFT code's by a mean 0.004 eV (0.6% of their mean size), and by at most 0.03."], "outcome": "Its barrier is unknown, which doesn't show that the step is slow. DFT converged no saddle on the lowest proposed path, and gave no sound estimate of its top.", "reaction_energy_eV": {"rev-vdW-DF2": -1.39, "r²SCAN+rVV10": -1.32, "optB88-vdW": -1.45, "RPBE": -1.14, "range": "0.31 eV, 23% of their mean size (0.13 eV without RPBE)", "signs": "agree"}, "notes": ["SiCl3CH3* is taken as it lands from the gas, with no full bond from its Si to the slab. A form with one may be much lower, and may be the one in which it lands on another face."], "run_times": ["a search for a fragment's poses with the learned potential PET-MAD (72 atoms): 303 s on 16 vCPUs (AMD EPYC).", "a search for a step's saddles with the learned potential PET-MAD (72 atoms): 2,548 s on 16 vCPUs (Intel Xeon).", "rev-vdW-DF2 search for a saddle and its ends in our DFT code, with the learned potential PET-MAD choosing the steps (72 atoms): 1,584 s on 16 vCPUs (AMD EPYC).", "rev-vdW-DF2 relaxation of a slab in our DFT code (64 atoms): 66 s on 16 vCPUs (Intel Xeon).", "rev-vdW-DF2 single point on a slab in our DFT code, with a search for lower electronic states, 2 runs (64 atoms): 44 to 457 s each on 16 vCPUs (Intel Xeon).", "r²SCAN+rVV10 single point on a slab in our DFT code, with a search for lower electronic states (64 atoms): 309 s on 16 vCPUs (Intel Xeon).", "optB88-vdW single point on a slab in our DFT code, with a search for lower electronic states (64 atoms): 57 s on 16 vCPUs (Intel Xeon).", "RPBE single point on a slab in our DFT code, with a search for lower electronic states (64 atoms): 38 s on 16 vCPUs (AMD EPYC).", "searches for saddles and their ends with a learned potential, and not DFT (72 atoms): 23 s on one shared H100.", "rev-vdW-DF2 relaxation of a held top in our DFT code, with the learned potential PET-MAD choosing the steps (72 atoms): 230 s on 16 vCPUs (Intel Xeon)."]}